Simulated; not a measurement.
{"formula": "Bi3InSn2Se8", "space_group": "C2/m", "property": "Seebeck coefficient against doping and temperature", "of": {"carriers": "holes"}, "method": {"name": "Boltzmann equation at a constant relaxation time, on r²SCAN's bands with spin–orbit coupling and without rVV10", "program": "The DFT code and BoltzTraP2 26.3.1", "known_error": "In our tests on six undoped semimetals at 300 K, it had the wrong sign in four, and missed the measured coefficients by 9 to 177 μV/K. In later tests with the DFT code on ScAs and WSi₂, whose bands overlap by over 1 eV, it had the right signs, and missed their small coefficients by up to 7 μV/K. In our tests on 18 doped crystals with gaps under 1 eV in r²SCAN, it missed 76 measured coefficients by 24 μV/K in the median, and nine in ten by under 100. Our checks add no k-points between the lines that a note describes, so a value can occasionally be off by several times what they show, above all where many bands cross near an edge, as in a supercell."}, "notes": ["The undoped values hang on the gap, and the coefficient above all on the assumption that electrons and holes have the same relaxation time.", "Each mass is that of one parabolic band with as many holes and the same conductivity or Seebeck coefficient. Those are of the holes alone, and count the undoped crystal's own among them.", "The values without an axis are for grains of all orientations side by side. In so low a symmetry the axes are the conductivity's principal ones, which are found anew at each doping and temperature.", "While one sign of carrier conducts, the coefficient depends on how the relaxation time changes with energy, and not on its length. The second set of values has scattering in proportion to the density of states, which in doped crystals missed measurements by more, nearly always falling short, and sometimes had the wrong sign.", "Doping only moves the Fermi level in the static crystal's bands, which is crude at 10²¹ per cm³. Phonon drag and polarons are left out, and whether the crystal can be so doped or so heated isn't calculated.", "The remaining notes are on the crystal's structure and ground state.", "Without spin–orbit coupling, the gap in r²SCAN+rVV10 of a compound of Pb, Bi or Po can be far wider than the real one, as it is in PbTe and Bi₂Te₃.", "With spin–orbit coupling a gap in r²SCAN+rVV10 is usually too narrow, so it needn't be nearer the real one than the gap without."], "caution": "Some of these results are doubtful; see the notes after them.", "values": {"net_doping_per_cm3": [1e+18, 1e+19, 1e+20, 1e+21], "seebeck_coefficient_microvolt_per_K": {"300 K": [-57, 21, 154, 32], "600 K": [-54, -42, 87, 88], "900 K": [-50, -45, 17, 119]}, "seebeck_coefficient_with_scattering_by_density_of_states_microvolt_per_K": {"300 K": [-138, -142, -22, 37], "600 K": [-104, -111, -141, 6], "900 K": [-82, -86, -114, -66]}, "seebeck_coefficient_by_axis_microvolt_per_K": {"best conducting": {"300 K": [-87, -16, 173, 42], "600 K": [-68, -57, 79, 96], "900 K": [-61, -57, 5, 123]}, "second": {"300 K": [-90, -18, 155, 10], "600 K": [-76, -69, 70, 53], "900 K": [-66, -64, -19, 97]}, "third": {"300 K": [243, 223, 102, 35], "600 K": [226, 226, 147, 113], "900 K": [228, 229, 212, 134]}}, "conductivity_over_relaxation_time_1e18_per_ohm_m_s": {"300 K": [1.4, 1.3, 3.5, 17], "600 K": [4.1, 3.9, 3.9, 16], "900 K": [6.8, 6.6, 6.0, 15]}, "conductivity_over_relaxation_time_by_axis_1e18_per_ohm_m_s": {"best conducting": {"300 K": [2.3, 2.0, 5.0, 31], "600 K": [7.5, 7.1, 6.5, 28], "900 K": [13, 12, 11, 27]}, "second": {"300 K": [1.4, 1.2, 3.8, 14], "600 K": [4.1, 3.9, 3.4, 12], "900 K": [6.6, 6.4, 5.4, 11]}, "third": {"300 K": [0.39, 0.6, 1.9, 5.6], "600 K": [0.69, 0.78, 1.7, 6.6], "900 K": [0.89, 0.95, 1.6, 7.1]}}, "undoped_seebeck_coefficient_microvolt_per_K": {"300 K": -65, "600 K": -56, "900 K": -51}, "undoped_seebeck_coefficient_with_scattering_by_density_of_states_microvolt_per_K": {"300 K": -136, "600 K": -103, "900 K": -82}, "undoped_seebeck_coefficient_by_axis_microvolt_per_K": {"best conducting": {"300 K": -93, "600 K": -69, "900 K": -62}, "second": {"300 K": -95, "600 K": -77, "900 K": -66}, "third": {"300 K": 242, "600 K": 226, "900 K": 228}}, "undoped_conductivity_over_relaxation_time_1e18_per_ohm_m_s": {"300 K": 1.4, "600 K": 4.1, "900 K": 6.8}, "undoped_conductivity_over_relaxation_time_by_axis_1e18_per_ohm_m_s": {"best conducting": {"300 K": 2.4, "600 K": 7.5, "900 K": 13}, "second": {"300 K": 1.5, "600 K": 4.2, "900 K": 6.6}, "third": {"300 K": 0.37, "600 K": 0.68, "900 K": 0.89}}, "undoped_carriers_of_each_sign_per_cm3": {"300 K": 7.6e+18, "600 K": 2.8e+19, "900 K": 5.7e+19}, "fermi_level_below_the_valence_band_top_eV": {"300 K": [-0.03, -0.01, 0.05, 0.17], "600 K": [-0.08, -0.07, 0.0, 0.16], "900 K": [-0.13, -0.12, -0.06, 0.14]}, "conductivity_mass_in_electron_masses": {"300 K": [0.68, 0.69, 0.82, 1.7], "600 K": [1.1, 1.1, 1.2, 1.8], "900 K": [1.5, 1.5, 1.5, 1.9]}, "seebeck_mass_in_electron_masses": {"300 K": [1.2, 1.3, 1.5, 1.1], "600 K": [1.6, 1.6, 1.6, 1.6], "900 K": [1.6, 1.6, 1.7, 1.7]}, "highest_power_factor_over_relaxation_time_1e10_W_per_m_K2_s": {"300 K": 9.7, "600 K": 14, "900 K": 21}, "doping_at_that_power_factor_per_cm3": {"300 K": 2e+20, "600 K": 5e+20, "900 K": 1e+21}, "seebeck_coefficient_at_that_power_factor_microvolt_per_K": {"300 K": 124, "600 K": 120, "900 K": 119}, "gap_of_these_bands_eV": 0.01}, "structure": {"cell": {"a": 13.636, "b": 4.123, "c": 15.429, "beta": 114.09}, "sites": [["Bi", "2a", 0, 0, 0], ["Bi", "4i", 0.3495, 0, 0.1396], ["In", "2d", 0, 0.5, 0.5], ["Sn", "4i", 0.2819, 0, 0.6428], ["Se", "4i", 0.0028, 0, 0.1918], ["Se", "4i", 0.1184, 0, 0.4648], ["Se", "4i", 0.3354, 0, 0.9365], ["Se", "4i", 0.3397, 0, 0.3209]], "relaxed_in": "r²SCAN+rVV10", "starting_structure": "a calculated one from the Open Quantum Materials Database"}, "ground_state": {"method": "r²SCAN+rVV10", "program": "dft", "energy_above_hull_meV_per_atom": 8, "magnetic_order": "none"}, "notes_on_the_results": {"notes": ["The undoped crystal's own electrons and holes change the coefficient by 10 μV/K or more up to 10²⁰ per cm³ at 300 K, up to 10²⁰ at 600 K and up to 10²¹ at 900 K, and the second set's often at heavier doping and lower temperature too. Those values, of which some even have their sign reversed, hang on the gap, and on giving electrons and holes the same relaxation time. r²SCAN usually makes a gap too narrow. HSE06 gives these bands a gap of 0.08 eV.", "The bands have a gap of 0.01 eV, against a gap of 0.49 eV without spin–orbit coupling. A narrow gap or an overlap can change much with the method, and these results with it.", "The sums count the calculated bands' states within 1.2 eV of the band edges, with BoltzTraP2's limit on the Fermi function's argument (fd._FD_XMAX) set to 60. For the second set, our script finds the mean squared velocity at each energy in bins of 0.005 meV, on up to eight randomly shifted k-meshes.", "BoltzTraP2 interpolated the bands from 422 k-points that symmetry leaves distinct, and misses further points near the edges by about 3 meV. The crystal's lattice planes lie up to 14.1 Å apart, so each k-point near a band edge was put on a line of 12 across the zone, at right angles to those planes. As a check, the sums were repeated with lines of half as many, and with a Fourier series that is smoother from one line to the next, and on a coarser mesh of the interpolated bands, each time with other random shifts. That changes the given tables of Seebeck coefficients and conductivities by 3% or less, with a coefficient's size taken as at least 86 μV/K and at most 500.", "The highest power factor is sought among the dopings of 10¹⁷ to 10²¹ per cm³ that give the coefficient the carriers' own sign, and leave the Fermi level within 0.5 eV of the gap. At 900 K it is still rising at one of those limits."]}, "run_times": {"this_property": ["r²SCAN single point (14 atoms, 36 k-points): 12 s on 4 vCPUs (AMD EPYC).", "r²SCAN single point (14 atoms, 135 k-points): 10 s on 16 vCPUs (Intel Xeon).", "r²SCAN single point with band energies, 3 runs (14 atoms, 80 k-points): from 26 s (bands at 10 k-points) to 75 s (bands at 98 k-points) on 4 vCPUs (Intel Xeon), summing to 2.2 min.", "r²SCAN single point with band energies, 2 runs (14 atoms, 80 k-points): 10 s (bands at 20 k-points) and 15 s (bands at 10 k-points) on 16 vCPUs (AMD EPYC).", "r²SCAN+SOC single point with band energies, 4 runs (14 atoms, 64 k-points): from 39 s (bands at 33 k-points) to 75 s (bands at 103 k-points) on 16 vCPUs (AMD EPYC), summing to 3.5 min.", "r²SCAN+SOC single point with band energies, 2 runs (14 atoms, 64 k-points, bands at 115 k-points): 2.9 to 3.0 min each on 16 vCPUs (Intel Xeon).", "BoltzTraP2, band interpolation and Boltzmann transport, 4 runs (14 atoms, 8 bands): from 30 s to 52 s (both of those: 422 irreducible k-points) on 4 vCPUs (Intel Xeon), summing to 2.9 min.", "Together these used 3.0 vCPU-hours."]}}